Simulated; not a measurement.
{"series": "Ions by the loss of Cl from MCl4(PH3), in the gas", "what_changes": "the central atom, M", "about": "These values are gathered from the members' own records, and the series may have further members that aren't given here. A pair of members is compared in the methods that have both. The methods disagree on it if two put it in opposite orders, each by more than any stated margin, and it's otherwise too close to tell if one is within that margin. Signs are counted likewise. A percentage is null where the mean size is within the margin. Agreement between methods doesn't show that they're right.", "quantities": [{"quantity": "the threshold at 0 K of dissociative attachment, with the electron on what is lost, in eV"}, {"quantity": "the threshold at 0 K of dissociative ionisation, in eV", "methods_and_checks": ["A threshold is the least energy that an electron has to bring for the parts at rest, with no barrier or resonance calculated, and a negative one means that the step gives out energy. Single points in PySCF, in a triple-zeta basis with diffuse functions (quadruple zeta for CCSD(T)), on ωB97X-D3(BJ) structures, with a shared spin–orbit shift and, unless the value is vertical, zero-point energy. A member may never have been made. Each ion has the lowest form that any start reached. Other isomers weren't searched for, and may lie lower. The check that follows covers only the members that are marked as within it. On 16 measured thresholds of dissociative ionisation (of halomethanes, three hydrides and three carbonyls), ωB97M-V is off by a mean of 0.25 eV (2.1%), which passes the limit of 3% that was set beforehand, as do its trends."], "members": [{"member": "e⁻ + TiCl4(PH3) → TiCl3(PH3)⁺ + Cl + 2 e⁻", "ωB97M-V": 10.76, "PBE0-D3(BJ)": 10.76, "r²SCAN-D4": 10.81, "B2GP-PLYP-D3(BJ)": 10.7, "CCSD(T)": 10.75}, {"member": "e⁻ + ZrCl4(PH3) → ZrCl3(PH3)⁺ + Cl + 2 e⁻", "ωB97M-V": 11.17, "PBE0-D3(BJ)": 11.09, "r²SCAN-D4": 11.14, "B2GP-PLYP-D3(BJ)": 11.13, "CCSD(T)": 11.14}, {"member": "e⁻ + HfCl4(PH3) → HfCl3(PH3)⁺ + Cl + 2 e⁻", "ωB97M-V": 11.22, "PBE0-D3(BJ)": 11.14, "r²SCAN-D4": 11.21, "B2GP-PLYP-D3(BJ)": 11.18, "CCSD(T)": 11.19}, {"member": "e⁻ + SnCl4(PH3) → SnCl3(PH3)⁺ + Cl + 2 e⁻", "ωB97M-V": 10.41, "PBE0-D3(BJ)": 10.34, "r²SCAN-D4": 10.42, "B2GP-PLYP-D3(BJ)": 10.3, "CCSD(T)": 10.36}], "agreement": {"margin": 0.05, "all methods": {"on_each_member's_sign": {"agree": 4, "disagree": 0}, "on_each_pair's_order": {"agree": 5, "disagree": 0, "too_close_to_tell": 1}}, "PBE0-D3(BJ) against ωB97M-V": {"on_each_member's_sign": {"agree": 4, "disagree": 0}, "on_each_pair's_order": {"agree": 5, "disagree": 0, "too_close_to_tell": 1}, "mean_difference": -0.0575, "mean_absolute_difference_as_percent_of_the_mean_size": 0.5, "mean_absolute_difference_in_changes_between_members_as_percent_of_their_mean_size": 8.8}, "r²SCAN-D4 against ωB97M-V": {"on_each_member's_sign": {"agree": 4, "disagree": 0}, "on_each_pair's_order": {"agree": 5, "disagree": 0, "too_close_to_tell": 1}, "mean_difference": 0.005, "mean_absolute_difference_as_percent_of_the_mean_size": 0.2, "mean_absolute_difference_in_changes_between_members_as_percent_of_their_mean_size": 9.2}, "B2GP-PLYP-D3(BJ) against ωB97M-V": {"on_each_member's_sign": {"agree": 4, "disagree": 0}, "on_each_pair's_order": {"agree": 5, "disagree": 0, "too_close_to_tell": 1}, "mean_difference": -0.0625, "mean_absolute_difference_as_percent_of_the_mean_size": 0.6, "mean_absolute_difference_in_changes_between_members_as_percent_of_their_mean_size": 8.1}, "CCSD(T) against ωB97M-V": {"on_each_member's_sign": {"agree": 4, "disagree": 0}, "on_each_pair's_order": {"agree": 5, "disagree": 0, "too_close_to_tell": 1}, "mean_difference": -0.03, "mean_absolute_difference_as_percent_of_the_mean_size": 0.3, "mean_absolute_difference_in_changes_between_members_as_percent_of_their_mean_size": 4.2}}}, {"quantity": "the threshold at 0 K of dissociative attachment, with the electron on what remains, in eV"}]}